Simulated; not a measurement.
{"property": "capture of carriers at a defect's level", "host": "Hf₀.₅Zr₀.₅O₂ in hafnia's polar orthorhombic form, with Hf and Zr in alternate (001) planes", "formula": "HfZrO4", "space_group": "Pc", "defect": "C on a site of O next to C on a site of O", "symbol": "C_O–C_O", "level": "(+3/+2)", "lies_on": "site 2 of O's 4 kinds (2 Hf and 1 Zr at a mean 2.11 Å in the crystal) and site 2 of O's 4 kinds (2 Hf and 1 Zr at a mean 2.11 Å in the crystal)", "method": "Every value is calculated by DFT, and not measured, in our plane-wave PAW DFT code. Each is under its method's name: the screened hybrid HSE06; DD-r²SCAN, which is r²SCAN with a share of 1/ε∞ = 0.205 of unscreened exact exchange; the middle-range hybrid HISS; or plain r²SCAN, whose gap is too narrow. The cell has 144 sites, on r²SCAN's lattice, with one mean-value k-point and smooth cutoffs centred on 510 eV (HSE06 and HISS) and 540 eV (DD-r²SCAN and r²SCAN). Each charge's start came from a search of many sites, shapes and spins in r²SCAN and HSE06, on an earlier build. HSE06 relaxed those starts. To find two states that a downhill path joins, one charge's structure is then given the other charge and relaxed. Each method relaxed both states at those spins, and followed each along the line through the minima, with closed shells kept unpolarised. Lower electronic states were searched for at both minima's structures, and not at the other points. The points take a looser SCF tolerance than the default, which moved a test's energy by under 0.2 meV. Where the carrier leaves its orbital on the defect, the difference of the two curves is extended as a straight line. Levels have Kumagai and Oba's correction (Phys. Rev. B 89, 195205), and count from that method's own band edges. The ions beyond the cell are added, as a second vibration that a point charge displaces, to the relaxation energies, Huang–Rhys factors, light, barriers and cross-sections. Cross-sections follow Alkauskas, Yan and Van de Walle (Phys. Rev. B 90, 075202), on each method's anharmonic curves. All take HSE06's electron–phonon coupling with the bands within 26 meV of the edge, uncorrected for the cell's charge, and a point charge's Sommerfeld factor at HSE06's harmonic mean mass. That analysis is by our own code. There is no spin–orbit coupling, dispersion term, vibrational entropy or narrowing of the gap by vibrations.", "lab_check": {"result": "This kind missed most of the marks that were set before it was compared with measurements. Only its levels passed. The figures are HSE06's, mostly for Si, Ge and GaN, and no gate oxide or silicon nitride was checked.", "levels": "Passed in HSE06 and DD-r²SCAN, and missed in the other two. 55 of 57 were found, and missed by 0.13 eV on average (10% of the gap), and by up to 0.67. DD-r²SCAN's missed by 0.13, HISS's by 0.18 and r²SCAN's by 0.28. Differences within a host missed by 0.14 eV, which is 90% of their mean size, though those over 0.2 eV had the right sign in 93% of pairs. The only three in oxides (Ga₂O₃ and ZnO) were all about 0.4 eV too shallow (34 to 71% of their depth). HSE06's gaps of GaN and AlN are 8% too narrow, and the other hybrids' 5 to 16% too wide. Oxides' gaps may be further off.", "relaxation_energies": "Missed. 20 were too large by 0.17 eV on average (53% of the measured mean), as an offset and not a factor, and the other hybrids' were larger still. In GaN about 0.07 eV of that comes from how the measured ones are defined. Changes within a host were good to 28%, and those over 0.1 eV had the right sign in 96% of pairs. Ten phonon energies were 37% too low, largely as they leave out the ions beyond the cell.", "light": "Missed. All 16 energies were too low, by 0.45 eV on average (17%; DD-r²SCAN's missed by 12% and HISS's by 11%) and by up to 1.3 in ZnO, though changes over 0.2 eV within a host all had the right sign. Ten widths in GaN were within 11% on average, but their order was unreliable.", "cross_sections": "Missed badly. 30 of 44 got a value. The 16 that release under three times their relaxation energy were off by a median factor of 10, and by up to 10⁵. The other 14 were off by a median factor of about 6,000, and by up to 10¹⁰ or more, nearly all too low, as were all 7 at attractive centres.", "barriers": "Missed. The cross-sections' own had a value for only 11, which missed by 0.02 eV on average, or as much as their size. Of the 16 classical barriers on the curves, 8 were under 0.1 eV, and the rest were 0.12 to 2.3 eV. So a high barrier or a small cross-section here doesn't show that the real capture is slow."}, "known_error": "A random sample, of 69 levels of 25 defects, was repeated in HSE06 in a cell about twice as large, at one k-point. In gaps over 2 eV the levels moved by 0.3% of the gap on average, the relaxation energies by 1.5% of their mean and the barriers by 5% of theirs. In narrower gaps those were 1.3%, 7% and 27%, the last mostly in a few cases. Cross-sections typically moved under twofold, but at worst by over 10⁵ (in Ge). By the later, fuller set of those repeats, about one in nine distances between the minima, and one in seven Huang–Rhys factors, moved by 10% or more. Searching 26 crossings in all coordinates changed their barriers by about 20% of their mean, and lowered 5 by over 0.1 eV. In a small cell, VASP's HSE06 repeated 172 sums of the two relaxation energies to 0.3% of their mean in the wider gaps, and to 0.5% in the narrower. In one more it ended in another electronic state, and was 55% higher. A barrier that rests on an extended curve is rough. Searching 61 defects again, with three times the random moves, found a lower state at 7 of their 183 stable charges (4%).", "definitions": "Q is the mass-weighted distance along the straight line from the higher charge's minimum (x = 0) to the lower's (x = 1). A charge's relaxation energy is its energy at the other's structure above its own minimum. Its phonon energy is from the cell's curvature along Q about that minimum, and its Huang–Rhys factor counts the phonons in its relaxation. A barrier on the curves is the least classical energy at which the two states meet, with the carrier at its band's edge. Tunnelling or a crossing off the line can make a real activation energy far lower, and a repulsive centre's field adds to it. Marcus's is (released − λ)²/4λ, for the mean relaxation energy λ, where the two are within twofold. A capture is inverted if it releases more than the final charge's relaxation energy. Light's energies are vertical ones, between the level and that band's edge. They're given where they lie in the gap and both charges keep the carrier on the defect, and don't show that it glows. A width is at half height, for a Gaussian. It takes one vibration along the line for all those in the cell, and so is narrower than they would give wherever soft and stiff ones both take part. A cross-section is for direct capture by many phonons alone, into one final structure, and is the coefficient over √(3kT/m), with the density-of-states mass. It leaves out capture through excited or hydrogen-like states, other vibrations, Auger capture and light, so a real one can be far larger. The carrier is taken to be in its band, though many oxides trap holes by themselves. A host's atom between the sites, with an empty site beside it, has sometimes just swung aside by about 1 Å, with its bonds whole. A small v is a vacancy.", "notes_with_values_in_HSE06_unless_they_name_another_method": ["In this host HSE06 traps a hole with no defect, about 0.35 eV from its band's edge. So a defect binds one only by as much as its level is deeper than that.", "Some of these results are doubtful; see the notes after them."], "band_gap_eV": {"HSE06": 5.62, "DD-r²SCAN": 6.33, "HISS": 6.49, "r²SCAN": 4.47}, "level_above_valence_band_eV": {"HSE06": 0.24, "DD-r²SCAN": 0.64, "HISS": 0.72, "r²SCAN": -0.35}, "distance_between_the_minima_u½Å": {"HSE06": 2.73, "DD-r²SCAN": 2.84, "HISS": 2.97, "r²SCAN": 2.16}, "longest_move_of_an_atom_Å": {"HSE06": 0.17, "DD-r²SCAN": 0.18, "HISS": 0.19, "r²SCAN": 0.13}, "part_of_each_relaxation_energy_from_ions_beyond_the_cell_eV": 0.29, "states": [{"charge": 3, "net_spin_μB": 1, "structure_in_HSE06": "One C lies 0.40 Å from a 3-fold site of O, with 1 C at 1.24 Å, 2 Hf at 2.31 to 2.46 Å, 1 Zr at 2.41 Å and 5 O at 2.62 to 2.98 Å. One C lies between the sites, with 1 C at 1.24 Å, 2 Hf at 2.32 to 2.40 Å, 5 O at 2.35 to 2.95 Å and 1 Zr at 2.63 Å. A 3-fold site of O is empty, 2.37 Å from the C and 1.18 Å from the C. Those two atoms are 1.24 Å apart.", "relaxation_is_a_rough_one_from_an_extended_curve_in": "HSE06, DD-r²SCAN and r²SCAN", "relaxation_energy_eV": {"HSE06": 0.98, "DD-r²SCAN": 1.12, "HISS": 1.27, "r²SCAN": 0.72}, "phonon_energy_meV": {"HSE06": 30, "DD-r²SCAN": 30, "HISS": 31, "r²SCAN": 24}, "Huang_Rhys_factor": {"HSE06": 27.0, "DD-r²SCAN": 31.0, "HISS": 35.0, "r²SCAN": 22.0}}, {"charge": 2, "net_spin_μB": 0, "structure_in_HSE06": "One C lies 0.44 Å from a 3-fold site of O, with 1 C at 1.24 Å, 2 Hf at 2.30 to 2.45 Å, 1 Zr at 2.42 Å and 4 O at 2.59 to 2.83 Å. One C lies between the sites, with 1 C at 1.24 Å, 2 Hf at 2.32 to 2.40 Å, 5 O at 2.34 to 2.95 Å and 1 Zr at 2.59 Å. A 3-fold site of O is empty, 2.36 Å from the C and 1.17 Å from the C. Those two atoms are 1.24 Å apart.", "relaxation_energy_eV": {"HSE06": 1.23, "DD-r²SCAN": 1.29, "HISS": 1.39, "r²SCAN": 0.89}, "phonon_energy_meV": {"HSE06": 34, "DD-r²SCAN": 34, "HISS": 34, "r²SCAN": 34}, "Huang_Rhys_factor": {"HSE06": 31.0, "DD-r²SCAN": 33.0, "HISS": 36.0, "r²SCAN": 21.0}}], "electron_capture": {"reaction": "C_O–C_O(+3) + e⁻ → C_O–C_O(+2)", "centre": "attractive", "energy_released_eV": {"HSE06": 5.38, "DD-r²SCAN": 5.7, "HISS": 5.77, "r²SCAN": 4.82}, "barrier_on_the_curves_eV": {"HSE06": "over 2.5", "DD-r²SCAN": "over 2.5", "HISS": "over 2.5", "r²SCAN": "over 2.5"}, "Marcus's_barrier_eV": {"HSE06": "over 2.5", "DD-r²SCAN": "over 2.5", "HISS": "over 2.5", "r²SCAN": "over 2.5"}, "emitted_light_eV": {"HSE06": 4.14, "DD-r²SCAN": 4.4, "HISS": 4.38, "r²SCAN": 3.93}, "its_width_at_0_K_eV": {"HSE06": 0.55, "DD-r²SCAN": 0.56, "HISS": 0.57, "r²SCAN": 0.53}, "doubts_on_the_cross_section": "In HSE06 the capture releases over three times its relaxation energy, where one vibration gives far too little, and other routes usually take over. An attractive centre often captures much faster through its hydrogen-like states.", "direct_multiphonon_cross_section_at_300_K_cm²": {"HSE06": "under 1e-24", "DD-r²SCAN": "under 1e-24", "HISS": "under 1e-24", "r²SCAN": "under 1e-24"}, "in_HSE06": {"coupling_eV_per_u½Å": 0.0042, "coupling_taken_at": "C_O–C_O(+3)", "Sommerfeld_factor_at_300_K": 28.0}}, "hole_capture": {"reaction": "C_O–C_O(+2) + h⁺ → C_O–C_O(+3)", "centre": "repulsive", "energy_released_eV": {"HSE06": 0.24, "DD-r²SCAN": 0.64, "HISS": 0.72, "r²SCAN": -0.35}, "barrier_rests_on_an_extended_curve_in": "DD-r²SCAN and r²SCAN", "barrier_on_the_curves_eV": {"DD-r²SCAN": 0.06, "HISS": 0.07}, "Marcus's_barrier_eV": {"HSE06": 0.17, "DD-r²SCAN": 0.07, "HISS": 0.07, "r²SCAN": 0.42}, "absorbed_light_that_frees_the_carrier_eV": {"HSE06": 1.47, "DD-r²SCAN": 1.93, "HISS": 2.11, "r²SCAN": 0.54}, "direct_multiphonon_cross_section_at_300_K_cm²": {"HSE06": 4.1e-20, "DD-r²SCAN": 2.6e-18, "HISS": 1.8e-18, "r²SCAN": "under 1e-24"}, "its_range_among_the_hybrids_in_decades": 1.8, "in_HSE06": {"coupling_eV_per_u½Å": 0.044, "coupling_taken_at": "C_O–C_O(+3)", "Sommerfeld_factor_at_300_K": 0.00048, "coefficient_at_300_K_cm³_per_s": 3e-13, "cross_section_cm²": {"150 K": 2e-22, "450 K": 5.1e-19}, "its_activation_energy_near_300_K_eV": 0.18}}, "agreement_between_methods": {"the_level_lies": {"in the gap's lower half": "HSE06, DD-r²SCAN and HISS", "outside the gap": "r²SCAN"}, "the_lower_barrier_on_the_curves_is": {"the hole's": "HSE06, DD-r²SCAN, HISS and r²SCAN"}, "the_electron's_capture_is": {"inverted": "HSE06, DD-r²SCAN, HISS and r²SCAN"}, "the_hole's_capture_is": {"not inverted": "HSE06, DD-r²SCAN, HISS and r²SCAN"}, "range_of_λ_among_the_hybrids_as_percent_of_its_mean": 18}, "atoms_in_HSE06": {"orbital_that_takes_the_carrier": "By Löwdin's projections at x = 0.5 and one k-point, which can make like atoms differ, it has 59% on O6 (mostly p), 11% on O7 (mostly p) and 7% on O8 (mostly p), and 4% on the half of the atoms that is furthest from the defect.", "bonds_and_near_distances_that_change_most_Å_from_+3_to_+2": ["Zr2–O6 2.182 → 2.047", "Hf4–O6 2.244 → 2.121", "Zr3–O7 2.284 → 2.167", "O4–Zr2 2.135 → 2.250", "Zr1–O6 2.287 → 2.176", "O9–Hf4 2.172 → 2.248"], "columns": "atom | place at x = 0, in Å from the defect's middle | move to x = 1, in Å | moments at x = 0 and 1, in μB | Bader charges likewise", "nearest_atoms": ["C1 | -1.16 -0.28 0.06 | 0.01 -0.01 0.05 | 0.01 0.00 | -0.67 -0.67", "C2 | 0.07 -0.17 0.00 | 0.01 0.00 0.03 | 0.01 0.00 | -0.70 -0.71", "Hf1 | 2.03 -1.38 0.69 | 0.01 -0.01 0.00 | 0.00 0.00 | 2.74 2.73", "Hf2 | -0.71 1.83 0.89 | -0.01 0.00 -0.01 | 0.00 0.00 | 2.67 2.67", "Zr1 | 1.76 1.59 -1.97 | -0.07 -0.07 -0.04 | 0.00 0.00 | 2.72 2.72", "O1 | 0.43 -2.38 -0.68 | 0.01 0.02 -0.02 | 0.00 0.00 | -1.36 -1.36", "O2 | 0.47 2.70 -0.59 | -0.01 0.00 0.00 | 0.00 0.00 | -1.40 -1.40", "Zr2 | -0.98 -1.49 -2.01 | 0.06 0.15 -0.05 | 0.00 0.00 | 2.69 2.69", "Hf3 | -3.33 -1.28 0.69 | 0.01 0.00 -0.01 | 0.00 0.00 | 2.76 2.76", "O3 | 3.51 -0.14 -0.13 | 0.03 -0.03 0.03 | 0.00 0.00 | -1.39 -1.39", "O4 | -2.22 -2.56 -0.65 | 0.01 0.04 0.00 | 0.00 0.00 | -1.38 -1.38", "O5 | -0.15 0.60 2.56 | -0.01 0.01 0.02 | 0.00 0.00 | -1.36 -1.36", "O6 | -0.04 0.37 -2.67 | -0.02 0.05 0.00 | 0.72 0.00 | -0.89 -1.36", "O7 | 2.36 -0.22 -2.60 | 0.12 -0.03 0.01 | 0.11 0.00 | -1.29 -1.35", "O8 | -2.61 -0.26 -2.58 | -0.08 0.00 -0.01 | 0.05 0.00 | -1.35 -1.37", "Zr3 | 4.27 -1.24 -1.88 | 0.01 0.01 -0.01 | 0.01 0.00 | 2.75 2.75", "Hf4 | -0.68 1.49 -4.50 | 0.02 -0.04 0.07 | 0.00 0.00 | 2.78 2.79", "O9 | -2.23 2.46 -5.68 | -0.01 -0.01 0.01 | 0.00 0.00 | -1.39 -1.39"]}, "curves_in_HSE06": {"columns": "x | Q in u½Å | the cell's energy in eV above its own minimum, of C_O–C_O(+3) | of C_O–C_O(+2). Brackets mark a point that the curve leaves out, as one charge's electrons are changing their state there or before it, and a dash one that wasn't obtained.", "points": ["-1.79 | -4.89 | 2.601 | 6.698", "-1.32 | -3.60 | 1.401 | 4.714", "-0.87 | -2.36 | 0.602 | 3.126", "-0.43 | -1.17 | 0.146 | 1.876", "0.00 | 0.00 | 0.000 | 0.945", "0.25 | 0.68 | 0.048 | 0.540", "0.50 | 1.37 | 0.188 | 0.244", "0.75 | 2.05 | 0.401 | 0.062", "1.00 | 2.73 | (0.593) | 0.000", "1.38 | 3.76 | (0.742) | 0.149", "1.75 | 4.79 | (1.180) | 0.612", "2.13 | 5.81 | – | 1.414", "2.50 | 6.84 | – | 2.617"]}, "host_crystal": {"primitive_cell_Å": ["0.0000 5.0511 0.0000", "-0.0077 0.0000 5.0781", "5.2654 0.0000 -0.0080"], "supercell_matrix": [[-2, 1, -1], [1, -2, -1], [-1, -2, 1]], "nearest_image_Å": 12.5, "means_over_directions_in_r²SCAN": {"optical_permittivity": 4.88, "static_permittivity": 23.6, "mean_longitudinal_optical_phonon_meV": 83}, "masses_of_one_band_and_valley_in_HSE06": {"electron": {"density_of_states": 1.8, "harmonic_mean": 1.8}, "hole": {"density_of_states": 2.5, "harmonic_mean": 1.7}}}, "notes_on_the_results": {"notes_with_values_in_HSE06_unless_they_name_another_method": ["This C_O–C_O(+3) lies 1.17 eV above the lowest that was found at that charge, which lies on site 2 of O's 4 kinds (2 Hf and 1 Zr at a mean 2.11 Å in the crystal) and site 3 of O's 4 kinds (2 Hf and 2 Zr at a mean 2.19 Å in the crystal). The level between the two charges' lowest states, which needs a change of site, is at 1.41 eV from the valence band's edge.", "In C_O–C_O(+3), C has left its site.", "C_O–C_O(+3) is never the lowest charge (a negative U), by at least 0.83 eV: +4 and +2 are equal at 2.24 eV from the valence band's edge, though their lowest states and its own aren't all on one kind of site.", "In C_O–C_O(+2), C has left its site.", "In r²SCAN the level lies outside the gap, so one of the two charges would give up its carrier to a band.", "With no defect, this host traps two holes in HSE06 as an O–O bond, and this level is little deeper than that, if at all. "]}, "run_times": ["HSE06 relaxation and search for lower electronic states in our DFT code, 4 runs (144 atoms): 30 to 74 s each on one H100.", "HSE06 in our DFT code: both charges' relaxations, the points of both curves, and the searches for lower electronic states (144 atoms): 231 s on one H100.", "HSE06 relaxation of the perfect supercell, and band edges in the primitive cell, in our DFT code (144 atoms): 24 s on one H200.", "HSE06 electron–phonon couplings with the band edges in our DFT code (144 atoms): 106 s on one H100.", "DD-r²SCAN in our DFT code: both charges' relaxations, the points of both curves, and the searches for lower electronic states (144 atoms): 265 s on one H100.", "DD-r²SCAN relaxation of the perfect supercell, and band edges in the primitive cell, in our DFT code (144 atoms): 24 s on one H200.", "HISS in our DFT code: both charges' relaxations, the points of both curves, and the searches for lower electronic states (144 atoms): 314 s on one H100.", "HISS relaxation of the perfect supercell, and band edges in the primitive cell, in our DFT code (144 atoms): 34 s on one H200.", "r²SCAN in our DFT code: both charges' relaxations, the points of both curves, and the searches for lower electronic states (144 atoms): 1,144 s on 32 vCPUs (Intel Xeon 6975P-C).", "r²SCAN relaxation of the perfect supercell, and band edges in the primitive cell, in our DFT code (144 atoms): 17 s on 32 vCPUs (AMD EPYC)."]}